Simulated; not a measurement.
{"formula": "K2NaNpBr6", "space_group": "P2_1/c", "property": "refractive index and optical absorption", "method": {"name": "r²SCAN+rVV10 by independent particles, moved to HSE06's gap, without excitons, local fields, phonons or spin–orbit coupling", "program": "dft", "known_error": "We have no test on magnets, and in our tests on 54 other crystals with direct gaps over 1.2 eV, it missed the refractive index measured below the gap by 3% on average."}, "notes": ["In a magnet one shift for all transitions is crude, and those within an ion's own shell, which colour many such crystals, are missing. With Np, spin–orbit coupling could lower the edge by anything from almost nothing to about 1.2 eV, and no value from this spectrum is corrected for that. If p, d or f levels of Np form a band edge, spin–orbit coupling mixes them, which can brighten a weak or forbidden transition, though not one that parity forbids, and can shrink the spread between polarisations. r²SCAN+rVV10 misplaces the f levels of Np, so the transitions from or to them are unreliable.", "Spin–orbit coupling, which is left out, splits a partly filled f shell, and may change the gap and this spectrum markedly.", "The onsets share the error of HSE06's gap. We have no test on such magnets, and in our tests on four magnetic dioxides of actinides HSE06 missed the measured gap by 0.3 eV on average.", "The remaining notes are on the crystal's structure and ground state.", "A partly filled 5f shell has several states in r²SCAN, and a calculation can end in one that is up to 0.1 eV per atom above the lowest, with another gap and another ranking of the magnetic orders.", "The ground state's moments on neptunium are the spins alone, without the orbital moments that spin–orbit coupling brings. The real moments on neptunium, and their order, may be quite different, or they may vanish.", "r²SCAN puts the filled 5f levels of neptunium too high and the empty ones too low, so the real gap may be much wider than r²SCAN's, as it was by 1.5 to 2 eV in our tests of three dioxides.", "With spin–orbit coupling a gap in r²SCAN+rVV10 is usually too narrow, so it needn't be nearer the real one than the gap without.", "r²SCAN+rVV10 can choose the wrong magnetic order, or give one to a crystal that really has none."], "caution": "The crystal's structure or ground state is in some doubt; see the notes after the results.", "structure": {"cell": {"a": 7.424, "b": 8.146, "c": 13.071, "beta": 123.36}, "sites": [["K", "4e", 0.2127, 0.0903, 0.7487], ["Na", "2a", 0, 0, 0], ["Np", "2d", 0.5, 0, 0.5], ["Br", "4e", 0.1236, 0.1879, 0.4406], ["Br", "4e", 0.2658, 0.694, 0.443], ["Br", "4e", 0.3701, 0.0374, 0.249]], "relaxed_in": "r²SCAN+rVV10", "starting_structure": "a calculated one from the Alexandria database"}, "values": {"refractive_index_at_long_wavelengths": 1.71, "electronic_permittivity": 2.91, "refractive_index_at_589_nm": 1.73, "refractive_index_at_589_nm_by_polarisation": {"at 14° from a": 1.72, "at 47° from c": 1.73, "along b": 1.74}, "birefringence_at_long_wavelengths": 0.019, "birefringence_at_589_nm": 0.022, "abbe_number": 38, "onset_of_direct_absorption_at_1_per_μm_eV": 4.9, "onset_above_band_gap_eV": 1.11, "onset_of_direct_absorption_at_10_per_μm_eV": 5.03, "direct_absorption_at_589_nm_per_μm": 0, "efficiency_of_an_ideal_solar_cell_0.5_μm_thick_by_direct_absorption_percent": 0.0}, "ground_state": {"method": "r²SCAN+rVV10", "program": "dft", "energy_above_hull_meV_per_atom": 34, "magnetic_order": "ferromagnetic", "kind_of_order_is_decided_in_this_method": false}, "notes_on_the_results": {"notes": ["Every transition is moved up by 1.88 eV, which makes the least direct gap 3.81 eV, as in HSE06. That is also its band gap, to within 0.02 eV.", "The transition across r²SCAN+rVV10's least direct gap, at Γ, is forbidden or nearly so: its Kane energy 2|p|²/m is under 0.01 eV. No transition at that point up to 3.0 eV higher has a mean Kane energy of 1 eV.", "Direct absorption that is under 1 per μm, but can still matter in a thick piece, begins at the least direct gap of 3.81 eV.", "Some polarisation reaches 1 per μm at 4.89 eV, and at 5.06 eV all of them do, a spread of 0.17 eV. The first polarisation lies along b and the last at 11° from a, 90° apart.", "Up to 11 eV, the mean ε₂, smoothed by 0.1 eV, has peaks of 1.4 at 5.2 eV, 0.49 at 6.3 eV, 3.8 at 8.2 eV and 5.0 at 10.1 eV.", "The remaining notes are on the crystal's structure and ground state.", "The magnetic order is undecided, since the lowest states are too close to rank with confidence."]}, "run_times": {"this_property": ["HSE06 single point with band energies, 2 runs (20 atoms, 12 k-points, bands at 7 k-points, spin-polarised): 10 min each on 32 vCPUs (Intel Xeon).", "PBEsol+U single point, 3 runs (20 atoms, 4 k-points, spin-polarised): 22 s to 2.9 min each on 4 vCPUs (Intel Xeon), summing to 4.5 min.", "PBEsol+U search for the lowest filling of the orbitals (20 atoms, 4 k-points, spin-polarised, light settings): 7.0 min on 4 vCPUs (Intel Xeon).", "r²SCAN+rVV10 single point with independent-particle optics (20 atoms, 64 k-points, 138 empty bands, k·p interpolation between the k-points, spin-polarised): 21 min on 32 vCPUs (Intel Xeon).", "r²SCAN+rVV10 single point with independent-particle optics (20 atoms, 64 k-points, 1 k-point for the optics, 64 empty bands, spin-polarised): 12 min on 16 vCPUs (Intel Xeon).", "Together these used 26 vCPU-hours."]}}